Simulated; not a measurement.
{"material": "amorphous Si₀.₇Zr₀.₃O₂ on GaN", "family": "amorphous insulators on GaN and silicon carbide", "design": {"channel": "GaN", "host": "Si", "guest": "Zr", "share": 0.3, "nitrogen": 0}, "what": "one periodic stack of amorphous Si₀.₇Zr₀.₃O₂ and GaN(0001), with two interfaces", "formula": "Ga120Zr12H18N120O89Si28", "method": "Quenched from the melt with the learned potential PET-MAD, and partly relaxed in r²SCAN with the channel's inner planes held. The barriers use this stack's line-up, HSE06 edges for the channel, and dielectric-dependent PBE0 edges for the vibrating glass. The channel is two mirrored halves, whose backs are capped with hydrogen and face each other across a gap.", "check_against_measurements": {"summary": "Barriers for holes were compared with 18 photoemission values from three groups, mostly of simple oxides on GaN. A change of insulator within one group's values was 0.63 eV off, against 1.03 eV for predicting no change, but among the metal oxides alone it was hardly better than predicting no change. Barriers for electrons failed the same check (1.6 eV off, no better than no change), and oxynitrides, the interface's own dipole and the other properties are unchecked.", "properties": {"barrier for holes": {"bar": "missed, with an error in a change of 0.63 eV, where 0.5 was allowed and predicting no change gives 1.03", "least_change_taken_as_resolved": "0.65 eV"}}, "failed": {"barrier for electrons": "an error in a change of 1.63 eV, against a bar of 0.50 and 1.60 for predicting no change"}}, "known_limit": "Against 12 measured cases on GaN and SiC, ten of this method's conduction edges were within about 0.8 eV, as often high as low. MgO's was about 3 eV too low, and that of an oxide of Al and Ti 1.5 eV too high. So a change in the barrier for electrons between insulators was no better than predicting none.", "caveats": ["By our own rule, a cell is partly crystallised if its cations' strongest Bragg peak is over half a perfect crystal's. Glassy ones have 0.15 to 0.4 of it, and some lie between.", "The hybrid's gaps of these glasses can miss those of real films by about 2 eV either way. Silica's is 9.9 eV against a measured 8.9 (Afanas'ev and Stesmans, 2000), and MgO's barriers on GaN are 2.3 eV for holes and 0.1 for electrons, against a measured 1.2 and 2.8 (Supardan and colleagues, 2019)."], "against_photoemission": "This very pair wasn't compared. In the check's SiO₂ on GaN, the barrier for holes is within 0.1 eV of the median of 2 series of measurements (whose values span 1.2 eV). This design may miss by another amount.", "quench_ps": 13.8, "partly_crystallised": false, "strongest_bragg_peak_of_the_cations": 0.306, "barriers_ev": {"electrons": 2.917, "holes": 2.119}, "r2scan_gap_at_one_k_point_ev": 1.84, "largest_force_left_ev_angstrom": 0.11, "structure_from_learned_potential": {"lattice_angstrom": [[9.567, 5.524, 0.0], [-9.567, 5.524, 0.0], [0.0, 0.0, 47.677]], "sites_fractional": [["Ga", 0.9995, 0.5028, 0.588], ["Ga", 0.1695, 0.8291, 0.5889], ["Ga", 0.004, 0.0024, 0.5867], ["Ga", 0.1669, 0.3345, 0.5923], ["Ga", 0.3322, 0.6627, 0.5825], ["Ga", 0.3361, 0.1633, 0.5894], ["Ga", 0.4956, 0.4988, 0.59], ["Ga", 0.6702, 0.8308, 0.586], ["Ga", 0.5018, 0.9931, 0.5894], ["Ga", 0.6667, 0.3342, 0.5914], ["Ga", 0.8349, 0.6671, 0.5894], ["Ga", 0.8318, 0.1636, 0.5888], ["N", 0.1639, 0.6657, 0.5729], ["N", 0.3371, 0.9962, 0.5754], ["N", 0.1728, 0.1714, 0.5757], ["N", 0.3302, 0.4928, 0.5742], ["N", 0.5047, 0.8321, 0.5735], ["N", 0.5005, 0.3333, 0.5768], ["N", 0.6651, 0.6621, 0.5752], ["N", 0.835, 0.9994, 0.5739], ["N", 0.664, 0.166, 0.5763], ["N", 0.8293, 0.4989, 0.5753], ["N", 0.004, 0.8331, 0.5756], ["N", 0.9988, 0.3325, 0.5768], ["Ga", 0.1651, 0.6669, 0.533], ["Ga", 0.334, 0.9994, 0.5345], ["Ga", 0.1686, 0.1686, 0.5347], ["Ga", 0.3328, 0.497, 0.5338], ["Ga", 0.5014, 0.8346, 0.5331], ["Ga", 0.5005, 0.3334, 0.5353], ["Ga", 0.6661, 0.6652, 0.5342], ["Ga", 0.8337, 0.0004, 0.5335], ["Ga", 0.666, 0.1671, 0.5349], ["Ga", 0.832, 0.4995, 0.5346], ["Ga", 0.0007, 0.8329, 0.5344], ["Ga", 0.0006, 0.3334, 0.5351], ["N", 0.0, 0.5, 0.5206], ["N", 0.1667, 0.8333, 0.5206], ["N", 0.0, 0.0, 0.5206], ["N", 0.1667, 0.3333, 0.5206], ["N", 0.3333, 0.6667, 0.5206], ["N", 0.3333, 0.1667, 0.5206], ["N", 0.5, 0.5, 0.5206], ["N", 0.6667, 0.8333, 0.5206], ["N", 0.5, 0.0, 0.5206], ["N", 0.6667, 0.3333, 0.5206], ["N", 0.8333, 0.6667, 0.5206], ["N", 0.8333, 0.1667, 0.5206], ["Ga", 0.0, 0.5, 0.4795], ["Ga", 0.1667, 0.8333, 0.4795], ["Ga", 0.0, 0.0, 0.4795], ["Ga", 0.1667, 0.3333, 0.4795], ["Ga", 0.3333, 0.6667, 0.4795], ["Ga", 0.3333, 0.1667, 0.4795], ["Ga", 0.5, 0.5, 0.4795], ["Ga", 0.6667, 0.8333, 0.4795], ["Ga", 0.5, 0.0, 0.4795], ["Ga", 0.6667, 0.3333, 0.4795], ["Ga", 0.8333, 0.6667, 0.4795], ["Ga", 0.8333, 0.1667, 0.4795], ["N", 0.1667, 0.6667, 0.4661], ["N", 0.3333, 1.0, 0.4661], ["N", 0.1667, 0.1667, 0.4661], ["N", 0.3333, 0.5, 0.4661], ["N", 0.5, 0.8333, 0.4661], ["N", 0.5, 0.3333, 0.4661], ["N", 0.6667, 0.6667, 0.4661], ["N", 0.8333, 1.0, 0.4661], ["N", 0.6667, 0.1667, 0.4661], ["N", 0.8333, 0.5, 0.4661], ["N", 0.0, 0.8333, 0.4661], ["N", 1.0, 0.3333, 0.4661], ["Ga", 0.1667, 0.6667, 0.4251], ["Ga", 0.3333, 1.0, 0.4251], ["Ga", 0.1667, 0.1667, 0.4251], ["Ga", 0.3333, 0.5, 0.4251], ["Ga", 0.5, 0.8333, 0.4251], ["Ga", 0.5, 0.3333, 0.4251], ["Ga", 0.6667, 0.6667, 0.4251], ["Ga", 0.8333, 1.0, 0.4251], ["Ga", 0.6667, 0.1667, 0.4251], ["Ga", 0.8333, 0.5, 0.4251], ["Ga", 0.0, 0.8333, 0.4251], ["Ga", 1.0, 0.3333, 0.4251], ["N", 0.0, 0.5, 0.4116], ["N", 0.1667, 0.8333, 0.4116], ["N", 0.0, 0.0, 0.4116], ["N", 0.1667, 0.3333, 0.4116], ["N", 0.3333, 0.6667, 0.4116], ["N", 0.3333, 0.1667, 0.4116], ["N", 0.5, 0.5, 0.4116], ["N", 0.6667, 0.8333, 0.4116], ["N", 0.5, 0.0, 0.4116], ["N", 0.6667, 0.3333, 0.4116], ["N", 0.8333, 0.6667, 0.4116], ["N", 0.8333, 0.1667, 0.4116], ["Ga", 0.0, 0.5, 0.3706], ["Ga", 0.1667, 0.8333, 0.3706], ["Ga", 0.0, 0.0, 0.3706], ["Ga", 0.1667, 0.3333, 0.3706], ["Ga", 0.3333, 0.6667, 0.3706], ["Ga", 0.3333, 0.1667, 0.3706], ["Ga", 0.5, 0.5, 0.3706], ["Ga", 0.6667, 0.8333, 0.3706], ["Ga", 0.5, 0.0, 0.3706], ["Ga", 0.6667, 0.3333, 0.3706], ["Ga", 0.8333, 0.6667, 0.3706], ["Ga", 0.8333, 0.1667, 0.3706], ["N", 0.1667, 0.6667, 0.3572], ["N", 0.3333, 1.0, 0.3572], ["N", 0.1667, 0.1667, 0.3572], ["N", 0.3333, 0.5, 0.3572], ["N", 0.5, 0.8333, 0.3572], ["N", 0.5, 0.3333, 0.3572], ["N", 0.6667, 0.6667, 0.3572], ["N", 0.8333, 1.0, 0.3572], ["N", 0.6667, 0.1667, 0.3572], ["N", 0.8333, 0.5, 0.3572], ["N", 0.0, 0.8333, 0.3572], ["N", 1.0, 0.3333, 0.3572], ["H", 0.3333, 1.0, 0.3358], ["H", 0.1667, 0.1667, 0.3358], ["H", 0.3333, 0.5, 0.3358], ["H", 0.5, 0.8333, 0.3358], ["H", 0.6667, 0.6667, 0.3358], ["H", 0.6667, 0.1667, 0.3358], ["H", 0.8333, 0.5, 0.3358], ["H", 0.0, 0.8333, 0.3358], ["H", 1.0, 0.3333, 0.3358], ["Ga", 0.9952, 0.4992, 0.999], ["Ga", 0.1652, 0.8338, 0.0015], ["Ga", 0.9993, 0.0042, 0.0033], ["Ga", 0.1675, 0.3345, 0.001], ["Ga", 0.3288, 0.6627, 0.9992], ["Ga", 0.3333, 0.1643, 0.0019], ["Ga", 0.5089, 0.5002, 0.0002], ["Ga", 0.6578, 0.8321, 0.9965], ["Ga", 0.4964, 0.0032, 0.0005], ["Ga", 0.665, 0.3305, 0.0009], ["Ga", 0.8319, 0.6749, 0.0035], ["Ga", 0.8302, 0.1663, 0.9991], ["N", 0.1619, 0.6639, 0.0131], ["N", 0.3277, 0.9975, 0.0153], ["N", 0.165, 0.1683, 0.015], ["N", 0.3386, 0.4994, 0.0126], ["N", 0.4938, 0.8322, 0.012], ["N", 0.5003, 0.331, 0.0142], ["N", 0.665, 0.6739, 0.0142], ["N", 0.8272, 0.9963, 0.0122], ["N", 0.6668, 0.1645, 0.0145], ["N", 0.8328, 0.5054, 0.0129], ["N", 0.9998, 0.838, 0.0151], ["N", 0.9988, 0.335, 0.0127], ["Ga", 0.1661, 0.666, 0.0542], ["Ga", 0.3329, 0.9997, 0.0552], ["Ga", 0.1669, 0.1671, 0.0553], ["Ga", 0.3346, 0.5001, 0.054], ["Ga", 0.4996, 0.8333, 0.0535], ["Ga", 0.5004, 0.3332, 0.0547], ["Ga", 0.6658, 0.6684, 0.0547], ["Ga", 0.8311, 0.9988, 0.0539], ["Ga", 0.6667, 0.1659, 0.0547], ["Ga", 0.8337, 0.5003, 0.0544], ["Ga", 0.0007, 0.8342, 0.0556], ["Ga", 0.9994, 0.3333, 0.054], ["N", 0.0, 0.5, 0.0679], ["N", 0.1667, 0.8333, 0.0679], ["N", 0.0, 0.0, 0.0679], ["N", 0.1667, 0.3333, 0.0679], ["N", 0.3333, 0.6667, 0.0679], ["N", 0.3333, 0.1667, 0.0679], ["N", 0.5, 0.5, 0.0679], ["N", 0.6667, 0.8333, 0.0679], ["N", 0.5, 0.0, 0.0679], ["N", 0.6667, 0.3333, 0.0679], ["N", 0.8333, 0.6667, 0.0679], ["N", 0.8333, 0.1667, 0.0679], ["Ga", 0.0, 0.5, 0.1089], ["Ga", 0.1667, 0.8333, 0.1089], ["Ga", 0.0, 0.0, 0.1089], ["Ga", 0.1667, 0.3333, 0.1089], ["Ga", 0.3333, 0.6667, 0.1089], ["Ga", 0.3333, 0.1667, 0.1089], ["Ga", 0.5, 0.5, 0.1089], ["Ga", 0.6667, 0.8333, 0.1089], ["Ga", 0.5, 0.0, 0.1089], ["Ga", 0.6667, 0.3333, 0.1089], ["Ga", 0.8333, 0.6667, 0.1089], ["Ga", 0.8333, 0.1667, 0.1089], ["N", 0.1667, 0.6667, 0.1224], ["N", 0.3333, 1.0, 0.1224], ["N", 0.1667, 0.1667, 0.1224], ["N", 0.3333, 0.5, 0.1224], ["N", 0.5, 0.8333, 0.1224], ["N", 0.5, 0.3333, 0.1224], ["N", 0.6667, 0.6667, 0.1224], ["N", 0.8333, 1.0, 0.1224], ["N", 0.6667, 0.1667, 0.1224], ["N", 0.8333, 0.5, 0.1224], ["N", 0.0, 0.8333, 0.1224], ["N", 1.0, 0.3333, 0.1224], ["Ga", 0.1667, 0.6667, 0.1634], ["Ga", 0.3333, 1.0, 0.1634], ["Ga", 0.1667, 0.1667, 0.1634], ["Ga", 0.3333, 0.5, 0.1634], ["Ga", 0.5, 0.8333, 0.1634], ["Ga", 0.5, 0.3333, 0.1634], ["Ga", 0.6667, 0.6667, 0.1634], ["Ga", 0.8333, 1.0, 0.1634], ["Ga", 0.6667, 0.1667, 0.1634], ["Ga", 0.8333, 0.5, 0.1634], ["Ga", 0.0, 0.8333, 0.1634], ["Ga", 1.0, 0.3333, 0.1634], ["N", 0.0, 0.5, 0.1768], ["N", 0.1667, 0.8333, 0.1768], ["N", 0.0, 0.0, 0.1768], ["N", 0.1667, 0.3333, 0.1768], ["N", 0.3333, 0.6667, 0.1768], ["N", 0.3333, 0.1667, 0.1768], ["N", 0.5, 0.5, 0.1768], ["N", 0.6667, 0.8333, 0.1768], ["N", 0.5, 0.0, 0.1768], ["N", 0.6667, 0.3333, 0.1768], ["N", 0.8333, 0.6667, 0.1768], ["N", 0.8333, 0.1667, 0.1768], ["Ga", 0.0, 0.5, 0.2179], ["Ga", 0.1667, 0.8333, 0.2179], ["Ga", 0.0, 0.0, 0.2179], ["Ga", 0.1667, 0.3333, 0.2179], ["Ga", 0.3333, 0.6667, 0.2179], ["Ga", 0.3333, 0.1667, 0.2179], ["Ga", 0.5, 0.5, 0.2179], ["Ga", 0.6667, 0.8333, 0.2179], ["Ga", 0.5, 0.0, 0.2179], ["Ga", 0.6667, 0.3333, 0.2179], ["Ga", 0.8333, 0.6667, 0.2179], ["Ga", 0.8333, 0.1667, 0.2179], ["N", 0.1667, 0.6667, 0.2313], ["N", 0.3333, 1.0, 0.2313], ["N", 0.1667, 0.1667, 0.2313], ["N", 0.3333, 0.5, 0.2313], ["N", 0.5, 0.8333, 0.2313], ["N", 0.5, 0.3333, 0.2313], ["N", 0.6667, 0.6667, 0.2313], ["N", 0.8333, 1.0, 0.2313], ["N", 0.6667, 0.1667, 0.2313], ["N", 0.8333, 0.5, 0.2313], ["N", 0.0, 0.8333, 0.2313], ["N", 1.0, 0.3333, 0.2313], ["H", 0.3333, 1.0, 0.2527], ["H", 0.1667, 0.1667, 0.2527], ["H", 0.3333, 0.5, 0.2527], ["H", 0.5, 0.8333, 0.2527], ["H", 0.6667, 0.6667, 0.2527], ["H", 0.6667, 0.1667, 0.2527], ["H", 0.8333, 0.5, 0.2527], ["H", 0.0, 0.8333, 0.2527], ["H", 1.0, 0.3333, 0.2527], ["Zr", 0.3303, 0.7534, 0.6522], ["O", 0.0142, 0.2362, 0.7647], ["Zr", 0.1423, 0.4964, 0.9348], ["O", 0.2608, 0.2778, 0.7385], ["O", 0.1208, 0.7642, 0.7707], ["O", 0.3562, 0.7513, 0.7605], ["O", 0.6994, 0.9562, 0.7738], ["O", 0.139, 0.631, 0.9098], ["O", 0.7949, 0.5336, 0.9308], ["O", 0.2852, 0.466, 0.9041], ["O", 0.0275, 0.29, 0.9094], ["O", 0.0127, 0.0375, 0.6237], ["Si", 0.204, 0.6782, 0.7753], ["O", 0.5764, 0.3215, 0.7493], ["O", 0.3549, 0.9597, 0.669], ["Si", 0.0092, 0.8533, 0.95], ["Zr", 0.9206, 0.6212, 0.7673], ["Si", 0.6313, 0.7962, 0.9247], ["O", 0.0014, 0.0522, 0.7286], ["Si", 0.7134, 0.6057, 0.9443], ["O", 0.8755, 0.3699, 0.6636], ["O", 0.786, 0.277, 0.7711], ["O", 0.0778, 0.5247, 0.7654], ["O", 0.2052, 0.1018, 0.8322], ["O", 0.1383, 0.0936, 0.777], ["Si", 0.4787, 0.0694, 0.9331], ["O", 0.6917, 0.847, 0.6273], ["Si", 0.6197, 0.2419, 0.7719], ["O", 0.4489, 0.6297, 0.8158], ["O", 0.5123, 0.2204, 0.9209], ["O", 0.4821, 0.8595, 0.8348], ["O", 0.6773, 0.106, 0.8195], ["Si", 0.5243, 0.0214, 0.8335], ["Si", 0.1058, 0.1679, 0.7503], ["O", 0.9668, 0.4664, 0.9578], ["O", 0.4941, 0.9725, 0.7122], ["Si", 0.8369, 0.5622, 0.6996], ["O", 0.8338, 0.7102, 0.6264], ["O", 0.1534, 0.3016, 0.962], ["O", 0.6028, 0.2998, 0.8028], ["Si", 0.4831, 0.554, 0.6598], ["O", 0.0275, 0.1565, 0.6746], ["O", 0.6881, 0.9712, 0.6728], ["O", 0.1511, 0.0058, 0.6654], ["Si", 0.3001, 0.2525, 0.8489], ["O", 0.3128, 0.1815, 0.9646], ["O", 0.1914, 0.188, 0.9172], ["Si", 0.4917, 0.5285, 0.8316], ["O", 0.0733, 0.8868, 0.8127], ["O", 0.7633, 0.9358, 0.9123], ["O", 0.5591, 0.5537, 0.7302], ["Si", 0.1674, 0.2956, 0.898], ["O", 0.8791, 0.8928, 0.6678], ["Si", 0.3644, 0.7006, 0.8292], ["O", 0.5437, 0.0848, 0.8648], ["O", 0.8482, 0.7401, 0.9632], ["Zr", 0.4488, 0.3468, 0.722], ["O", 0.672, 0.3503, 0.6298], ["Zr", 0.1687, 0.8173, 0.9003], ["Zr", 0.8219, 0.1218, 0.7921], ["Si", 0.0251, 0.0309, 0.6563], ["O", 0.0163, 0.8445, 0.917], ["O", 0.9955, 0.5629, 0.6233], ["O", 0.3104, 0.6353, 0.8611], ["O", 0.1786, 0.2649, 0.8659], ["Zr", 0.956, 0.3532, 0.7372], ["O", 0.9443, 0.0568, 0.8144], ["O", 0.2705, 0.6058, 0.9632], ["Si", 0.8089, 0.4018, 0.9412], ["O", 0.3635, 0.3711, 0.8255], ["O", 0.614, 0.8076, 0.9585], ["O", 0.1183, 0.8168, 0.9641], ["O", 0.6479, 0.6534, 0.6673], ["Si", 0.4754, 0.0751, 0.6911], ["O", 0.3766, 0.0086, 0.8207], ["Si", 0.4, 0.6036, 0.8841], ["O", 0.2364, 0.6776, 0.8095], ["Zr", 0.1737, 0.3755, 0.6711], ["O", 0.7975, 0.3165, 0.9129], ["O", 0.7143, 0.402, 0.8529], ["O", 0.3824, 0.4148, 0.68], ["O", 0.4183, 0.1712, 0.7032], ["O", 0.7928, 0.1264, 0.6261], ["O", 0.6926, 0.8336, 0.7264], ["Si", 0.264, 0.9956, 0.6457], ["O", 0.7937, 0.6986, 0.7615], ["Si", 0.7083, 0.6951, 0.7328], ["O", 0.187, 0.8689, 0.8601], ["O", 0.4129, 0.248, 0.8684], ["Si", 0.7643, 0.7695, 0.6469], ["O", 0.8835, 0.5078, 0.7282], ["O", 0.4612, 0.0373, 0.9659], ["O", 0.1626, 0.3502, 0.6306], ["Si", 0.1805, 0.1767, 0.9509], ["O", 0.8108, 0.1592, 0.7219], ["O", 0.3148, 0.6629, 0.6194], ["Zr", 0.5934, 0.2616, 0.8822], ["O", 0.4929, 0.5556, 0.8659], ["O", 0.348, 0.1326, 0.6271], ["Si", 0.7048, 0.442, 0.8206], ["Si", 0.7094, 0.3263, 0.6608], ["O", 0.6973, 0.429, 0.6856], ["O", 0.6125, 0.1697, 0.6721], ["Si", 0.9944, 0.5304, 0.6556], ["Zr", 0.8067, 0.1294, 0.9224], ["O", 0.4844, 0.7304, 0.9062], ["O", 0.9597, 0.6274, 0.6763], ["O", 0.0393, 0.0135, 0.9608], ["O", 0.5281, 0.0727, 0.7681], ["O", 0.1483, 0.5613, 0.6658], ["Zr", 0.5352, 0.9172, 0.7487], ["O", 0.8418, 0.1489, 0.9615], ["O", 0.8162, 0.6885, 0.7098], ["O", 0.6692, 0.6718, 0.9198], ["O", 0.3332, 0.9527, 0.918], ["O", 0.0903, 0.383, 0.7088], ["Si", 0.6749, 0.9862, 0.6401], ["Si", 0.0681, 0.0307, 0.8064], ["O", 0.207, 0.8492, 0.6281], ["O", 0.5951, 0.5131, 0.9662], ["O", 0.5181, 0.9434, 0.6283], ["O", 0.418, 0.6529, 0.6687], ["O", 0.8511, 0.5313, 0.804], ["Zr", 0.8341, 0.0149, 0.7043], ["Si", 0.2186, 0.9502, 0.8312], ["O", 0.7, 0.3135, 0.9649], ["O", 0.6033, 0.0459, 0.9215], ["O", 0.4771, 0.5093, 0.6278], ["O", 0.6358, 0.5439, 0.8217]]}, "structure_after_r2scan": {"lattice_angstrom": [[9.567, 5.524, 0.0], [-9.567, 5.524, 0.0], [0.0, 0.0, 47.677]], "sites_fractional": [["Ga", 0.001, 0.5042, 0.5878], ["Ga", 0.1706, 0.8303, 0.5888], ["Ga", 0.0048, 0.0029, 0.5865], ["Ga", 0.1678, 0.3348, 0.5918], ["Ga", 0.3333, 0.6636, 0.5827], ["Ga", 0.3369, 0.164, 0.5892], ["Ga", 0.4967, 0.4999, 0.5899], ["Ga", 0.6711, 0.831, 0.5861], ["Ga", 0.5035, 0.9941, 0.5893], ["Ga", 0.6682, 0.3353, 0.5911], ["Ga", 0.8361, 0.668, 0.589], ["Ga", 0.8329, 0.1644, 0.5884], ["N", 0.1656, 0.6672, 0.5729], ["N", 0.3386, 0.9971, 0.5753], ["N", 0.1737, 0.1719, 0.5755], ["N", 0.3313, 0.494, 0.5742], ["N", 0.5061, 0.8331, 0.5736], ["N", 0.5016, 0.3344, 0.5768], ["N", 0.6662, 0.663, 0.5751], ["N", 0.8358, 0.9996, 0.5739], ["N", 0.665, 0.1669, 0.5762], ["N", 0.8309, 0.4999, 0.5752], ["N", 0.0054, 0.8341, 0.5754], ["N", 1.0, 0.3336, 0.5766], ["Ga", 0.1654, 0.6671, 0.533], ["Ga", 0.3342, 0.9995, 0.5345], ["Ga", 0.1687, 0.1689, 0.5346], ["Ga", 0.3328, 0.4972, 0.5339], ["Ga", 0.5016, 0.8347, 0.5332], ["Ga", 0.5006, 0.3337, 0.5353], ["Ga", 0.6662, 0.6654, 0.5342], ["Ga", 0.8338, 0.0004, 0.5335], ["Ga", 0.666, 0.1672, 0.5349], ["Ga", 0.8322, 0.4997, 0.5345], ["Ga", 0.0009, 0.8331, 0.5344], ["Ga", 0.0008, 0.3336, 0.535], ["N", 0.0, 0.5, 0.5206], ["N", 0.1667, 0.8333, 0.5206], ["N", 0.0, 0.0, 0.5206], ["N", 0.1667, 0.3333, 0.5206], ["N", 0.3333, 0.6667, 0.5206], ["N", 0.3333, 0.1667, 0.5206], ["N", 0.5, 0.5, 0.5206], ["N", 0.6667, 0.8333, 0.5206], ["N", 0.5, 0.0, 0.5206], ["N", 0.6667, 0.3333, 0.5206], ["N", 0.8333, 0.6667, 0.5206], ["N", 0.8333, 0.1667, 0.5206], ["Ga", 0.0, 0.5, 0.4795], ["Ga", 0.1667, 0.8333, 0.4795], ["Ga", 0.0, 0.0, 0.4795], ["Ga", 0.1667, 0.3333, 0.4795], ["Ga", 0.3333, 0.6667, 0.4795], ["Ga", 0.3333, 0.1667, 0.4795], ["Ga", 0.5, 0.5, 0.4795], ["Ga", 0.6667, 0.8333, 0.4795], ["Ga", 0.5, 0.0, 0.4795], ["Ga", 0.6667, 0.3333, 0.4795], ["Ga", 0.8333, 0.6667, 0.4795], ["Ga", 0.8333, 0.1667, 0.4795], ["N", 0.1667, 0.6667, 0.4661], ["N", 0.3333, 1.0, 0.4661], ["N", 0.1667, 0.1667, 0.4661], ["N", 0.3333, 0.5, 0.4661], ["N", 0.5, 0.8333, 0.4661], ["N", 0.5, 0.3333, 0.4661], ["N", 0.6667, 0.6667, 0.4661], ["N", 0.8333, 1.0, 0.4661], ["N", 0.6667, 0.1667, 0.4661], ["N", 0.8333, 0.5, 0.4661], ["N", 0.0, 0.8333, 0.4661], ["N", 1.0, 0.3333, 0.4661], ["Ga", 0.1667, 0.6667, 0.4251], ["Ga", 0.3333, 1.0, 0.4251], ["Ga", 0.1667, 0.1667, 0.4251], ["Ga", 0.3333, 0.5, 0.4251], ["Ga", 0.5, 0.8333, 0.4251], ["Ga", 0.5, 0.3333, 0.4251], ["Ga", 0.6667, 0.6667, 0.4251], ["Ga", 0.8333, 1.0, 0.4251], ["Ga", 0.6667, 0.1667, 0.4251], ["Ga", 0.8333, 0.5, 0.4251], ["Ga", 0.0, 0.8333, 0.4251], ["Ga", 1.0, 0.3333, 0.4251], ["N", 0.0, 0.5, 0.4116], ["N", 0.1667, 0.8333, 0.4116], ["N", 0.0, 0.0, 0.4116], ["N", 0.1667, 0.3333, 0.4116], ["N", 0.3333, 0.6667, 0.4116], ["N", 0.3333, 0.1667, 0.4116], ["N", 0.5, 0.5, 0.4116], ["N", 0.6667, 0.8333, 0.4116], ["N", 0.5, 0.0, 0.4116], ["N", 0.6667, 0.3333, 0.4116], ["N", 0.8333, 0.6667, 0.4116], ["N", 0.8333, 0.1667, 0.4116], ["Ga", 0.0, 0.5, 0.3706], ["Ga", 0.1667, 0.8333, 0.3706], ["Ga", 0.0, 0.0, 0.3706], ["Ga", 0.1667, 0.3333, 0.3706], ["Ga", 0.3333, 0.6667, 0.3706], ["Ga", 0.3333, 0.1667, 0.3706], ["Ga", 0.5, 0.5, 0.3706], ["Ga", 0.6667, 0.8333, 0.3706], ["Ga", 0.5, 0.0, 0.3706], ["Ga", 0.6667, 0.3333, 0.3706], ["Ga", 0.8333, 0.6667, 0.3706], ["Ga", 0.8333, 0.1667, 0.3706], ["N", 0.1667, 0.6667, 0.3572], ["N", 0.3333, 1.0, 0.3572], ["N", 0.1667, 0.1667, 0.3572], ["N", 0.3333, 0.5, 0.3572], ["N", 0.5, 0.8333, 0.3572], ["N", 0.5, 0.3333, 0.3572], ["N", 0.6667, 0.6667, 0.3572], ["N", 0.8333, 1.0, 0.3572], ["N", 0.6667, 0.1667, 0.3572], ["N", 0.8333, 0.5, 0.3572], ["N", 0.0, 0.8333, 0.3572], ["N", 1.0, 0.3333, 0.3572], ["H", 0.3333, 1.0, 0.3358], ["H", 0.1667, 0.1667, 0.3358], ["H", 0.3333, 0.5, 0.3358], ["H", 0.5, 0.8333, 0.3358], ["H", 0.6667, 0.6667, 0.3358], ["H", 0.6667, 0.1667, 0.3358], ["H", 0.8333, 0.5, 0.3358], ["H", 0.0, 0.8333, 0.3358], ["H", 1.0, 0.3333, 0.3358], ["Ga", 0.9949, 0.4989, 0.9989], ["Ga", 0.1659, 0.8337, 0.0011], ["Ga", 0.9994, 0.0037, 0.003], ["Ga", 0.1674, 0.3342, 0.0007], ["Ga", 0.3289, 0.6623, 0.9986], ["Ga", 0.3333, 0.1647, 0.0015], ["Ga", 0.509, 0.5003, 0.0], ["Ga", 0.6578, 0.8315, 0.9964], ["Ga", 0.4959, 0.0026, 0.0001], ["Ga", 0.6647, 0.3298, 0.0008], ["Ga", 0.8321, 0.6744, 0.0033], ["Ga", 0.8303, 0.1658, 0.9987], ["N", 0.162, 0.6638, 0.0128], ["N", 0.328, 0.998, 0.015], ["N", 0.1649, 0.168, 0.0148], ["N", 0.3386, 0.4991, 0.0124], ["N", 0.494, 0.8318, 0.0118], ["N", 0.5003, 0.3311, 0.0141], ["N", 0.6656, 0.6736, 0.0141], ["N", 0.8276, 0.9961, 0.012], ["N", 0.6666, 0.1638, 0.0143], ["N", 0.8326, 0.5049, 0.0128], ["N", 1.0, 0.8377, 0.0148], ["N", 0.999, 0.3349, 0.0125], ["Ga", 0.1661, 0.666, 0.0541], ["Ga", 0.3329, 0.9998, 0.0551], ["Ga", 0.1669, 0.1672, 0.0552], ["Ga", 0.3346, 0.5001, 0.0539], ["Ga", 0.4994, 0.8332, 0.0534], ["Ga", 0.5002, 0.3331, 0.0547], ["Ga", 0.6659, 0.6683, 0.0547], ["Ga", 0.8311, 0.9988, 0.0538], ["Ga", 0.6666, 0.1657, 0.0545], ["Ga", 0.8336, 0.5003, 0.0544], ["Ga", 0.0007, 0.8343, 0.0554], ["Ga", 0.9995, 0.3333, 0.054], ["N", 0.0, 0.5, 0.0679], ["N", 0.1667, 0.8333, 0.0679], ["N", 0.0, 0.0, 0.0679], ["N", 0.1667, 0.3333, 0.0679], ["N", 0.3333, 0.6667, 0.0679], ["N", 0.3333, 0.1667, 0.0679], ["N", 0.5, 0.5, 0.0679], ["N", 0.6667, 0.8333, 0.0679], ["N", 0.5, 0.0, 0.0679], ["N", 0.6667, 0.3333, 0.0679], ["N", 0.8333, 0.6667, 0.0679], ["N", 0.8333, 0.1667, 0.0679], ["Ga", 0.0, 0.5, 0.1089], ["Ga", 0.1667, 0.8333, 0.1089], ["Ga", 0.0, 0.0, 0.1089], ["Ga", 0.1667, 0.3333, 0.1089], ["Ga", 0.3333, 0.6667, 0.1089], ["Ga", 0.3333, 0.1667, 0.1089], ["Ga", 0.5, 0.5, 0.1089], ["Ga", 0.6667, 0.8333, 0.1089], ["Ga", 0.5, 0.0, 0.1089], ["Ga", 0.6667, 0.3333, 0.1089], ["Ga", 0.8333, 0.6667, 0.1089], ["Ga", 0.8333, 0.1667, 0.1089], ["N", 0.1667, 0.6667, 0.1224], ["N", 0.3333, 1.0, 0.1224], ["N", 0.1667, 0.1667, 0.1224], ["N", 0.3333, 0.5, 0.1224], ["N", 0.5, 0.8333, 0.1224], ["N", 0.5, 0.3333, 0.1224], ["N", 0.6667, 0.6667, 0.1224], ["N", 0.8333, 1.0, 0.1224], ["N", 0.6667, 0.1667, 0.1224], ["N", 0.8333, 0.5, 0.1224], ["N", 0.0, 0.8333, 0.1224], ["N", 1.0, 0.3333, 0.1224], ["Ga", 0.1667, 0.6667, 0.1634], ["Ga", 0.3333, 1.0, 0.1634], ["Ga", 0.1667, 0.1667, 0.1634], ["Ga", 0.3333, 0.5, 0.1634], ["Ga", 0.5, 0.8333, 0.1634], ["Ga", 0.5, 0.3333, 0.1634], ["Ga", 0.6667, 0.6667, 0.1634], ["Ga", 0.8333, 1.0, 0.1634], ["Ga", 0.6667, 0.1667, 0.1634], ["Ga", 0.8333, 0.5, 0.1634], ["Ga", 0.0, 0.8333, 0.1634], ["Ga", 1.0, 0.3333, 0.1634], ["N", 0.0, 0.5, 0.1768], ["N", 0.1667, 0.8333, 0.1768], ["N", 0.0, 0.0, 0.1768], ["N", 0.1667, 0.3333, 0.1768], ["N", 0.3333, 0.6667, 0.1768], ["N", 0.3333, 0.1667, 0.1768], ["N", 0.5, 0.5, 0.1768], ["N", 0.6667, 0.8333, 0.1768], ["N", 0.5, 0.0, 0.1768], ["N", 0.6667, 0.3333, 0.1768], ["N", 0.8333, 0.6667, 0.1768], ["N", 0.8333, 0.1667, 0.1768], ["Ga", 0.0, 0.5, 0.2179], ["Ga", 0.1667, 0.8333, 0.2179], ["Ga", 0.0, 0.0, 0.2179], ["Ga", 0.1667, 0.3333, 0.2179], ["Ga", 0.3333, 0.6667, 0.2179], ["Ga", 0.3333, 0.1667, 0.2179], ["Ga", 0.5, 0.5, 0.2179], ["Ga", 0.6667, 0.8333, 0.2179], ["Ga", 0.5, 0.0, 0.2179], ["Ga", 0.6667, 0.3333, 0.2179], ["Ga", 0.8333, 0.6667, 0.2179], ["Ga", 0.8333, 0.1667, 0.2179], ["N", 0.1667, 0.6667, 0.2313], ["N", 0.3333, 1.0, 0.2313], ["N", 0.1667, 0.1667, 0.2313], ["N", 0.3333, 0.5, 0.2313], ["N", 0.5, 0.8333, 0.2313], ["N", 0.5, 0.3333, 0.2313], ["N", 0.6667, 0.6667, 0.2313], ["N", 0.8333, 1.0, 0.2313], ["N", 0.6667, 0.1667, 0.2313], ["N", 0.8333, 0.5, 0.2313], ["N", 0.0, 0.8333, 0.2313], ["N", 1.0, 0.3333, 0.2313], ["H", 0.3333, 1.0, 0.2527], ["H", 0.1667, 0.1667, 0.2527], ["H", 0.3333, 0.5, 0.2527], ["H", 0.5, 0.8333, 0.2527], ["H", 0.6667, 0.6667, 0.2527], ["H", 0.6667, 0.1667, 0.2527], ["H", 0.8333, 0.5, 0.2527], ["H", 0.0, 0.8333, 0.2527], ["H", 1.0, 0.3333, 0.2527], ["Zr", 0.3349, 0.7584, 0.6523], ["O", 0.0208, 0.2396, 0.7646], ["Zr", 0.1394, 0.4929, 0.9348], ["O", 0.2659, 0.2843, 0.7381], ["O", 0.1283, 0.7691, 0.7697], ["O", 0.3641, 0.7574, 0.7601], ["O", 0.7089, 0.9637, 0.7731], ["O", 0.134, 0.6236, 0.909], ["O", 0.7877, 0.5264, 0.9299], ["O", 0.2871, 0.4665, 0.9041], ["O", 0.0295, 0.2898, 0.909], ["O", 0.0171, 0.0353, 0.6235], ["Si", 0.2119, 0.6839, 0.775], ["O", 0.5839, 0.3274, 0.7491], ["O", 0.3607, 0.9663, 0.6687], ["Si", 0.0101, 0.8527, 0.9495], ["Zr", 0.9272, 0.6285, 0.7671], ["Si", 0.6336, 0.7961, 0.9246], ["O", 0.0087, 0.0561, 0.7283], ["Si", 0.7124, 0.6039, 0.944], ["O", 0.8801, 0.372, 0.6629], ["O", 0.7921, 0.2821, 0.7713], ["O", 0.0883, 0.5295, 0.7652], ["O", 0.2128, 0.1068, 0.8318], ["O", 0.1475, 0.0984, 0.7766], ["Si", 0.4782, 0.0605, 0.9324], ["O", 0.6951, 0.8484, 0.6274], ["Si", 0.6264, 0.2477, 0.7721], ["O", 0.4554, 0.6377, 0.816], ["O", 0.5103, 0.2108, 0.9204], ["O", 0.4847, 0.8635, 0.8371], ["O", 0.6818, 0.1063, 0.8195], ["Si", 0.5315, 0.0264, 0.8343], ["Si", 0.1123, 0.1719, 0.7501], ["O", 0.9639, 0.4659, 0.9578], ["O", 0.4996, 0.9793, 0.712], ["Si", 0.8434, 0.5662, 0.6995], ["O", 0.8349, 0.71, 0.6259], ["O", 0.1546, 0.3011, 0.9616], ["O", 0.6089, 0.3052, 0.8029], ["Si", 0.4862, 0.5599, 0.6596], ["O", 0.027, 0.1551, 0.6741], ["O", 0.696, 0.9783, 0.6728], ["O", 0.1539, 0.0069, 0.6658], ["Si", 0.3049, 0.258, 0.8485], ["O", 0.3126, 0.1789, 0.9641], ["O", 0.1937, 0.1883, 0.9168], ["Si", 0.4954, 0.5334, 0.8315], ["O", 0.0841, 0.8916, 0.812], ["O", 0.768, 0.9339, 0.9122], ["O", 0.5661, 0.56, 0.7298], ["Si", 0.17, 0.2965, 0.8977], ["O", 0.8817, 0.8918, 0.6677], ["Si", 0.369, 0.7059, 0.8298], ["O", 0.5554, 0.0957, 0.8653], ["O", 0.8497, 0.7366, 0.9625], ["Zr", 0.455, 0.353, 0.7221], ["O", 0.6762, 0.3541, 0.6295], ["Zr", 0.1666, 0.8114, 0.8996], ["Zr", 0.8294, 0.126, 0.7923], ["Si", 0.0267, 0.0292, 0.6562], ["O", 0.0173, 0.8438, 0.9164], ["O", 0.0016, 0.565, 0.6232], ["O", 0.3111, 0.635, 0.8612], ["O", 0.1818, 0.2679, 0.8654], ["Zr", 0.9612, 0.3573, 0.7377], ["O", 0.9515, 0.0582, 0.8139], ["O", 0.2694, 0.6047, 0.9627], ["Si", 0.8062, 0.3982, 0.9413], ["O", 0.366, 0.3766, 0.825], ["O", 0.6171, 0.8066, 0.9584], ["O", 0.1198, 0.8179, 0.9637], ["O", 0.6516, 0.6521, 0.6672], ["Si", 0.4808, 0.0814, 0.6907], ["O", 0.3855, 0.0155, 0.8212], ["Si", 0.4016, 0.6046, 0.8842], ["O", 0.2448, 0.6871, 0.8094], ["Zr", 0.1737, 0.3733, 0.6706], ["O", 0.7978, 0.3136, 0.913], ["O", 0.7218, 0.4086, 0.8528], ["O", 0.3832, 0.4212, 0.6795], ["O", 0.4247, 0.1795, 0.7025], ["O", 0.797, 0.1278, 0.6257], ["O", 0.7001, 0.8391, 0.7256], ["Si", 0.2669, 0.9988, 0.6457], ["O", 0.8018, 0.7065, 0.7609], ["Si", 0.7156, 0.7015, 0.7323], ["O", 0.1927, 0.8728, 0.8599], ["O", 0.419, 0.2555, 0.8679], ["Si", 0.7669, 0.7694, 0.6468], ["O", 0.8902, 0.5134, 0.7282], ["O", 0.4563, 0.0259, 0.9651], ["O", 0.1657, 0.3506, 0.6302], ["Si", 0.1811, 0.1758, 0.9506], ["O", 0.8128, 0.1615, 0.7228], ["O", 0.3176, 0.6675, 0.6196], ["Zr", 0.5987, 0.2702, 0.8824], ["O", 0.4951, 0.5579, 0.8659], ["O", 0.3485, 0.1357, 0.627], ["Si", 0.7105, 0.448, 0.8205], ["Si", 0.7146, 0.3309, 0.6604], ["O", 0.7044, 0.4337, 0.6853], ["O", 0.6174, 0.1741, 0.6716], ["Si", 0.0007, 0.5326, 0.6555], ["Zr", 0.8086, 0.1266, 0.9221], ["O", 0.4868, 0.7315, 0.9061], ["O", 0.9666, 0.6297, 0.6762], ["O", 0.0393, 0.0126, 0.9601], ["O", 0.534, 0.0786, 0.768], ["O", 0.1536, 0.5606, 0.6656], ["Zr", 0.5425, 0.9246, 0.7484], ["O", 0.846, 0.1522, 0.9611], ["O", 0.8218, 0.6926, 0.7092], ["O", 0.6697, 0.6705, 0.9193], ["O", 0.3342, 0.9431, 0.9169], ["O", 0.087, 0.3806, 0.7082], ["Si", 0.6794, 0.9886, 0.6401], ["Si", 0.0768, 0.0346, 0.8059], ["O", 0.2097, 0.8528, 0.628], ["O", 0.5929, 0.5128, 0.9658], ["O", 0.5227, 0.9465, 0.6282], ["O", 0.4312, 0.6672, 0.6686], ["O", 0.8562, 0.5373, 0.8037], ["Zr", 0.8413, 0.0224, 0.7042], ["Si", 0.2267, 0.9555, 0.8312], ["O", 0.6954, 0.3104, 0.9647], ["O", 0.6049, 0.0378, 0.9219], ["O", 0.4787, 0.5168, 0.6275], ["O", 0.6386, 0.5473, 0.8215]]}, "definitions": "The barrier for holes is the channel's valence edge less the insulator's, and that for electrons is the insulator's conduction edge less the channel's. By our own rule, the glass's valence edge passes over one filled level for every 20 anions, which in oxides usually puts it 0.2 to 0.7 eV under the highest, and with nitrogen can put it further. Its conduction edge passes over up to as many empty levels that are spread over fewer than ten atoms.", "run_times": ["r²SCAN and HSE06 on the channel's crystal (4 atoms): 11 s on 16 vCPUs (Intel Xeon).", "melt, quench and vibrations of the glass with PET-MAD, 6 runs (111 atoms): 1,100 to 2,789 s each on 4 vCPUs (AMD EPYC, Intel Xeon).", "r²SCAN relaxation of the glass in the DFT code, 6 runs (111 atoms): 137 to 367 s each on 16 vCPUs (AMD EPYC, Intel Xeon).", "levels of the glass in the DFT code, once with HSE06 and twice with dielectric-dependent PBE0, 6 runs (111 atoms): 236 to 490 s each on 16 vCPUs (AMD EPYC, Intel Xeon).", "melt and quench of the insulator on the channel with PET-MAD, 10 runs (297 atoms): 1,369 to 2,384 s each on 16 vCPUs (AMD EPYC, Intel Xeon).", "r²SCAN relaxation of the stack in the DFT code, 10 runs (387 atoms): 359 to 660 s each on 16 vCPUs (AMD EPYC, Intel Xeon)."]}